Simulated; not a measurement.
{"material": "amorphous Si₅₄C₃₈H₈ at 2.327 g/cm³", "family": "covalent amorphous films", "design": {"base": "Si", "second": "H", "second_percent": 8, "third": "C", "third_percent": 38, "fourth": null, "fourth_percent": 0, "packing": 94}, "nominal_atomic_percent": {"C": 38.0, "H": 8.0, "Si": 54.0}, "method": "One cell of this glass, which learned potentials quenched from the melt and DFT then relaxed. One cell's values scatter about the glass's. Springs hindered gas molecules from forming while it was hot, and where there is Si they also hinder any O from bonding to C or H. The density is an input. So fast a quench leaves far more dangling bonds than a real film has, and the composition may really crystallise or unmix. VASP then calculated the cells in r²SCAN+rVV10 at one k-point, without spin. A cell counts as relaxed if no force is over 0.15 eV/Å. A learned potential proposes how the ions follow a strain or a field, and directions in which it slides are pinned. That can leave one cell's modulus a fifth too high. The moduli are Voigt's averages, an upper bound. Neighbours are counted within 0.4 Å of the sum of their covalent radii but not across four-membered rings, and their means are over the atoms other than hydrogen. The mean bond length averages each kind of bond's median, and leaves out bonds to hydrogen. The formation energy is from the elements' crystals and molecules, whose runs had their own cutoff and k-meshes, with no correction. The electrons' responses are plain r²SCAN's. The spectrum is of independent electrons on a finer mesh, with the empty bands raised by HSE06's shift. The index is at 633 nm, from ε∞ in a finite field, with that spectrum's dispersion. A defect's absorption can pull a cell's index below √ε∞.", "check_against_measurements": {"summary": "Against measurements on deposited films, at their measured densities, this method's mean error, and its root-mean-square error in a change, were: Young's modulus 15% high and 31% (9 cases, and 4 with no value); index 31% high and 76% (10 cases, and 7 with no value); dielectric constant κ 4% low and 23% (13 cases, and 1 with no value). Over amorphous materials of all sorts, they were 1% high and 2% for 50 bond lengths, and 1% high and 13% for 53 coordination numbers. The index did no better than predicting no change. No formation energy or thermal conductivity was compared.", "properties": {"Young's modulus": {"bar": "missed, with an error in a change of 31%, against a bar of 22% and 143% for predicting no change", "least_change_taken_as_resolved": "37%"}, "dielectric constant κ": {"bar": "missed, with an error in a change of 23%, against a bar of 15% and 40% for predicting no change", "least_change_taken_as_resolved": "27%"}, "mean bond length": {"bar": "missed, with an error in a change of 2.7% among films, against a bar of 2% and 22% for predicting no change", "least_change_taken_as_resolved": "4%"}, "mean coordination number": {"bar": "missed, with an error in a change of 13% (15% among films), against a bar of 10% and 69% for predicting no change", "least_change_taken_as_resolved": "17%"}}, "failed": {"refractive index": "an error in a change of 76%, against a bar of 3.5% and 18% for predicting no change"}}, "atoms_in_the_cell": {"C": 40, "H": 8, "Si": 56}, "density_g_per_cm3": 2.327, "youngs_modulus_gpa": 152.59, "mean_coordination": 3.854, "mean_bond_length_angstrom": 1.995, "formation_energy_ev_per_atom": 0.255, "pressure_gpa": -6.785, "bulk_modulus_gpa": 72.691, "shear_modulus_gpa": 66.335, "failures": [], "structure_from_the_learned_potential": {"cubic_cell_side_angstrom": 11.373, "positions_angstrom": {"C": [[3.672, 5.847, 5.66], [5.836, 6.932, 3.487], [9.175, 9.657, 8.485], [6.468, 8.129, 1.017], [11.063, 7.484, 8.89], [3.261, 10.679, 8.156], [6.575, 10.794, 7.369], [4.575, 8.682, 6.108], [4.622, 5.957, 10.7], [1.689, 6.264, 10.825], [0.234, 1.649, 3.822], [6.383, 0.511, 4.425], [1.934, 9.447, 10.362], [1.096, 5.783, 6.687], [7.849, 10.459, 2.176], [5.08, 0.219, 1.281], [1.161, 9.039, 6.593], [9.031, 7.601, 2.7], [4.99, 9.566, 3.342], [8.973, 0.828, 5.507], [0.739, 10.158, 9.575], [7.763, 9.192, 4.994], [9.269, 8.762, 11.221], [2.704, 2.177, 2.092], [1.646, 7.78, 4.306], [11.013, 3.184, 6.313], [0.428, 0.599, 6.88], [2.269, 10.316, 2.525], [2.992, 7.456, 8.351], [4.523, 4.021, 3.213], [0.467, 8.421, 1.457], [3.249, 7.579, 1.486], [7.225, 11.022, 10.583], [11.014, 4.333, 9.077], [1.506, 4.441, 4.022], [4.972, 9.098, 10.185], [0.416, 0.317, 0.925], [9.909, 6.151, 0.055], [2.894, 4.36, 8.691], [10.608, 10.072, 3.69]], "H": [[9.662, 5.497, 6.965], [5.297, 3.252, 3.374], [6.176, 4.805, 5.166], [5.373, 1.258, 1.06], [0.089, 2.995, 1.433], [10.831, 0.531, 0.431], [5.48, 6.512, 7.628], [1.463, 2.797, 10.472]], "Si": [[7.735, 9.625, 0.504], [3.211, 2.406, 5.867], [10.95, 4.807, 7.211], [3.096, 6.026, 9.537], [5.332, 10.842, 10.798], [3.318, 0.396, 1.894], [1.76, 8.036, 0.138], [7.61, 10.447, 8.78], [5.735, 7.559, 10.777], [1.842, 6.011, 4.954], [1.184, 7.447, 7.668], [9.572, 2.926, 9.195], [9.323, 7.858, 8.085], [3.88, 3.732, 1.442], [9.79, 6.527, 4.124], [7.614, 3.51, 10.6], [4.961, 8.111, 2.186], [10.127, 7.701, 1.146], [1.607, 11.264, 10.815], [11.233, 5.967, 10.107], [3.411, 9.101, 9.256], [1.291, 10.531, 7.754], [3.395, 10.49, 4.024], [5.075, 5.423, 4.371], [2.696, 8.886, 5.466], [2.74, 4.65, 6.834], [10.124, 0.503, 4.005], [8.421, 5.232, 0.604], [3.148, 5.884, 0.677], [6.105, 10.917, 2.776], [8.412, 7.206, 10.285], [8.904, 7.86, 5.77], [8.6, 0.815, 2.131], [4.268, 7.101, 6.981], [10.091, 1.592, 6.846], [4.793, 10.434, 6.991], [1.392, 0.79, 5.146], [10.446, 9.266, 9.719], [8.801, 9.341, 3.373], [5.872, 8.538, 4.639], [3.617, 0.652, 9.516], [7.723, 1.834, 4.268], [2.88, 3.268, 3.718], [1.303, 3.445, 9.15], [4.191, 2.996, 9.013], [4.705, 0.636, 5.251], [7.337, 6.896, 2.179], [0.018, 8.734, 5.008], [0.425, 10.216, 2.114], [1.164, 2.268, 7.139], [0.221, 3.348, 4.585], [0.837, 1.847, 1.993], [7.503, 10.948, 5.758], [8.235, 1.265, 11.147], [1.977, 8.3, 2.587], [5.251, 4.122, 10.788]]}}, "structure_relaxed_by_dft": {"cubic_cell_side_angstrom": 11.373, "positions_angstrom": {"C": [[3.67, 5.856, 5.656], [5.835, 6.946, 3.485], [9.189, 9.654, 8.476], [6.476, 8.157, 1.02], [11.064, 7.475, 8.904], [3.246, 10.681, 8.137], [6.564, 10.837, 7.39], [4.591, 8.684, 6.108], [4.617, 5.956, 10.701], [1.685, 6.264, 10.825], [0.245, 1.648, 3.826], [6.348, 0.552, 4.426], [1.938, 9.429, 10.35], [1.079, 5.8, 6.687], [7.859, 10.49, 2.184], [5.091, 0.248, 1.28], [1.164, 9.019, 6.583], [9.04, 7.616, 2.716], [4.999, 9.578, 3.331], [8.954, 0.86, 5.477], [0.74, 10.143, 9.567], [7.725, 9.218, 5.003], [9.263, 8.74, 11.226], [2.707, 2.186, 2.127], [1.662, 7.788, 4.282], [11.039, 3.176, 6.322], [0.397, 0.579, 6.879], [2.283, 10.307, 2.519], [3.001, 7.459, 8.344], [4.529, 4.033, 3.212], [0.466, 8.424, 1.452], [3.261, 7.57, 1.474], [7.255, 11.038, 10.579], [11.015, 4.306, 9.095], [1.508, 4.445, 4.012], [4.977, 9.107, 10.18], [0.431, 0.312, 0.915], [9.933, 6.127, 0.087], [2.871, 4.366, 8.683], [10.624, 10.065, 3.704]], "H": [[9.632, 5.463, 7.01], [5.286, 3.241, 3.368], [6.183, 4.823, 5.178], [5.387, 1.288, 1.038], [0.07, 2.99, 1.432], [10.858, 0.538, 0.402], [5.479, 6.469, 7.626], [1.513, 2.761, 10.478]], "Si": [[7.741, 9.636, 0.509], [3.24, 2.397, 5.944], [10.947, 4.801, 7.226], [3.089, 6.037, 9.534], [5.337, 10.857, 10.802], [3.357, 0.417, 1.961], [1.754, 8.031, 0.126], [7.629, 10.462, 8.776], [5.716, 7.559, 10.792], [1.826, 6.014, 4.938], [1.183, 7.444, 7.676], [9.522, 2.87, 9.208], [9.301, 7.833, 8.116], [3.855, 3.725, 1.442], [9.8, 6.624, 4.206], [7.553, 3.517, 10.597], [4.959, 8.125, 2.174], [10.131, 7.695, 1.154], [1.628, 11.226, 10.82], [11.242, 5.949, 10.118], [3.411, 9.109, 9.238], [1.288, 10.517, 7.747], [3.411, 10.454, 4.027], [5.081, 5.435, 4.372], [2.71, 8.867, 5.473], [2.721, 4.69, 6.832], [10.15, 0.497, 4.001], [8.38, 5.282, 0.568], [3.149, 5.874, 0.674], [6.104, 10.935, 2.764], [8.412, 7.177, 10.298], [8.75, 7.845, 5.822], [8.662, 0.838, 2.111], [4.279, 7.1, 6.98], [10.095, 1.587, 6.836], [4.788, 10.442, 6.982], [1.411, 0.742, 5.163], [10.46, 9.243, 9.732], [8.792, 9.349, 3.382], [5.868, 8.553, 4.625], [3.597, 0.652, 9.53], [7.732, 1.769, 4.206], [2.903, 3.269, 3.769], [1.313, 3.44, 9.171], [4.198, 2.962, 8.875], [4.661, 0.641, 5.236], [7.336, 6.925, 2.201], [0.06, 8.703, 4.967], [0.428, 10.214, 2.111], [1.16, 2.235, 7.174], [0.246, 3.332, 4.59], [0.839, 1.849, 1.999], [7.466, 10.966, 5.772], [8.293, 1.314, 11.11], [2.002, 8.311, 2.57], [5.204, 4.102, 10.717]]}}, "run_times": ["melt and quenches on learned NEPs in LAMMPS, and an anneal on PET-MAD-S 1.6, 6 runs (104 to 109 atoms): 2,993 to 4,641 s each on 4 vCPUs (AMD EPYC, Intel Xeon).", "r²SCAN+rVV10 relaxation in VASP, 6 runs (104 to 109 atoms): 336 to 1,426 s each on 16 vCPUs (AMD EPYC, Intel Xeon).", "r²SCAN response to a field in VASP, with no result, 3 runs: 76 to 4,784 s each on 16 vCPUs (AMD EPYC).", "r²SCAN+rVV10 elastic constants in VASP, 6 runs (104 to 109 atoms): 718 to 1,464 s each on 16 vCPUs (AMD EPYC, Intel Xeon).", "HSE06 levels in VASP, 4 runs (105 to 109 atoms): 81 to 413 s each on 16 vCPUs (AMD EPYC).", "r²SCAN optical spectrum in VASP, 4 runs (105 to 109 atoms): 469 to 520 s each on 16 vCPUs (AMD EPYC).", "r²SCAN response to a field in VASP (109 atoms): 1,532 s on 16 vCPUs (AMD EPYC).", "r²SCAN+rVV10 force constants in VASP (109 atoms): 714 s on 16 vCPUs (AMD EPYC)."]}